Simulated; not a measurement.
{"formula": "HfTi6Sn", "space_group": "Amm2", "property": "Bader charges", "method": {"name": "r²SCAN, with Bader's analysis of the density", "program": "our DFT code", "known_error": "In our tests on over 100 crystals, our DFT code's and VASP's mean charges of an element differed by 0.01 e in the median, and by about 0.3 e at most, in perchlorates, where our DFT code's match a calculation with all the electrons."}, "notes": ["Sites are numbered by element in the order of the structure's list, and are given only where an element's atoms differ by 0.05 e or more.", "A Bader charge is not an oxidation state: in a salt it's usually smaller, and in an alloy it also counts how the atoms share the space.", "Our own script averages the atoms' charges, and gives any maximum of the density on a bond between two like atoms of a non-metal or metalloid to those atoms.", "Electrons between the atoms, as in an electride, count as an atom's unless the density has a maximum there.", "The values leave out spin–orbit coupling.", "The remaining notes are on the crystal's structure and ground state.", "r²SCAN can give a metal moments that are too large, or that the real one lacks, and can choose the wrong order."], "structure": {"cell": {"a": 4.566, "b": 6.846, "c": 9.455}, "sites": [["Hf", "2a", 0, 0, 0], ["Ti", "2a", 0, 0, 0.4939], ["Ti", "2b", 0.5, 0, 0.7839], ["Ti", "4d", 0, 0.2208, 0.7452], ["Ti", "4e", 0.5, 0.2357, 0.52], ["Sn", "2b", 0.5, 0, 0.2624]], "relaxed_in": "r²SCAN", "starting_structure": "a calculated one from the Alexandria database"}, "values": {"mean_charges_e": {"Hf": -0.26, "Ti": 0.33, "Sn": -1.7}, "charges_of_unlike_sites_e": {"Ti1": 0.33, "Ti2": 0.24, "Ti3": 0.26, "Ti4": 0.43}, "mean_basin_volumes_Å3": {"Hf": 22.6, "Ti": 15.9, "Sn": 29.8}}, "ground_state": {"method": "r²SCAN", "program": "our DFT code", "energy_above_hull_meV_per_atom": 74, "magnetic_order": "ferromagnetic"}, "run_times": {"this_property": ["Our DFT code, r²SCAN single point with Bader charges (8 atoms, 576 k-points, spin-polarised): 80 s on 16 vCPUs (Intel Xeon)."]}}